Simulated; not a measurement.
{"formula": "YPO4", "space_group": "I4_1/amd", "property": "relaxed structure and ground state", "method": {"name": "PBE+D3", "program": "dft", "in_general": "The crystal is relaxed with density functional theory in a plane-wave PAW code, using PBE+D3, with spin. That is PBE, a GGA functional, with the D3(BJ) correction for dispersion forces. DFT starts from a learned potential's guess (PET-MAD or PET-OMat) where that lies near the starting structure, and from the starting structure too where the guess goes far. A few collinear magnetic orders are tried wherever a moment survives, and the relaxation keeps the starting symmetry unless such an order lowers it. All this is at 0 K, for perfectly ordered crystals, without zero-point energy, spin–orbit coupling or a Hubbard U."}, "values": {"volume_Å3_per_atom": 12.02, "density_g_per_cm3": 4.23, "formation_energy_eV_per_atom": -3.093, "band_gap_eV": 5.98, "least_direct_gap_eV": 6.09, "magnetic_order": "none"}, "structure": {"origin_choice": 2, "cell": {"a": 6.91, "c": 6.04}, "sites": [["Y", "4a", 0, 0.75, 0.125], ["P", "4b", 0, 0.25, 0.375], ["O", "16h", 0, 0.0745, 0.2146]], "relaxed_in": "PBE+D3", "starting_structure": "a measured one from the Crystallography Open Database", "before_relaxation": {"space_group": "I4_1/amd", "origin_choice": 2, "cell": {"a": 6.882, "c": 6.018}, "sites": [["Y", "4a", 0, 0.75, 0.125], ["P", "4b", 0, 0.25, 0.375], ["O", "16h", 0, 0.0749, 0.2147]]}}, "measured": ["Measured at an unlisted temperature: a = 6.882 Å and c = 6.018 Å (Milligan et al., Inorganica Chimica Acta 60, 39, 1982; COD 1530427). The relaxed volume is 1.2% larger. In the measured cell, the relaxed fractional coordinates put every atom within 0.01 Å of its measured place."], "notes_on_the_results": {"notes": ["Relaxed YPO₄: space group I4_1/amd, 12 atoms in the primitive cell, 12.02 Å³ per atom, 4.23 g/cm³", "Neighbours: Y has 8 O (4 at 2.31 and 4 at 2.38 Å) [distorted YO₈ triangular dodecahedron]. P has 4 O at 1.55 Å. O has 1 P at 1.55 Å and 2 Y at 2.31 and 2.38 Å. The shortest Y–Y distance is 3.77 Å.", "Formation energy: −3.093 eV per atom, from hcp Y (space group P6_3/mmc), black P (space group Cmce; measured enthalpies usually start from red P or else from white P, which lies higher) and O₂ molecules.", "Magnetism: no moments survive from a start with parallel spins.", "Band gap (PBE+D3): 5.98 eV, indirect, from Γ to a point near k = (0.36, 0.36, 0). The least direct gap is 6.09 eV, at Γ. Here k is in the reciprocal axes of the conventional cell."]}, "run_times": {"this_calculation": ["PBE+D3 single point, 2 runs (12 atoms): 4 s (4×4×4 k-mesh, spin-polarised) and 5 s (256 k-points) on 4 vCPUs (AMD EPYC).", "PBE+D3 relaxation (12 atoms, 4×4×4 k-mesh, 6 steps): 7 s on 4 vCPUs (AMD EPYC).", "PBE+D3 single point with band energies, 3 runs (12 atoms, 4×4×4 k-mesh): from 3 s (bands at 28 k-points) to 11 s (bands at 61 k-points) on 4 vCPUs (AMD EPYC), summing to 17 s.", "s-dftd3, D3 dispersion energies at several volumes (12 atoms): 1 s on 4 vCPUs (AMD EPYC).", "Together these used 2.3 vCPU-minutes."]}}